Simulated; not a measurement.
{"defect": "a vacancy of Si", "place": "2.3 Å into the Si from interface 1, Si(001) under Si₂N₂O", "stack": "Si₂N₂O on Si(001)", "series": ["the Si vacancy in a stack of Si₂N₂O on Si(001), by its depth at interface 1, Si(001) under Si₂N₂O"], "model": "The clean cell has 244 atoms and is 11.5 × 11.5 Å in the plane. It repeats 18 Å of Si and 10 Å of amorphous Si₂N₂O, with no vacuum. In the plane the Si has r²SCAN's lattice constant (a = 5.444 Å). The film is one small, fully bonded network of about 2.9 g/cm³, which stands in for the glass. The channel's atoms with one, two and three bonds to O or N number 2, 6 and 1 at interface 1, and 2, 6 and 1 at interface 2. The cell is one of 48 networks that were annealed by switching bonds under a model of springs, with eight H atoms on chosen sorts of site. The learned potential PET-MAD relaxed the lowest, and r²SCAN chose among eight for a low energy, a clean gap, a small field in the channel and a usual density. The first choice broke bonds as it aged, and this is a later one. The cell was aged until 47 anneals and pushes with PET-MAD proposed nothing that r²SCAN put 0.01 eV lower. r²SCAN then relaxed its atoms and its period. A real interface has many local structures, and this is only one.", "method": "Plane-wave PAW DFT in our DFT code, with waves that fade out about a cutoff of 510 eV and end at 561, the one k-point (¼, ¼, ¼) and 0.01 eV of Gaussian smearing. The meta-GGA r²SCAN and the screened hybrid HSE06 each relaxed all the atoms, at a fixed lattice. The learned potential PET-MAD, which knows no charge, relaxed 72 starts near this site and proposed 29 forms. Rough neutral single points, and then the relaxed states' orbitals, suggested which charges could be stable with the Fermi level between about -0.2 and 1.4 eV on HSE06's scale below. No charge past ±4 was tried, nor past ±2 in a cell that differs from the clean one only by an O atom or an added H. r²SCAN relaxed the likeliest forms, and some that were built by rule, with the charge +4, +3, +2, +1, 0, −1, −2, −3 or −4. In each charge that it held, it also relaxed any new form among the lowest two that another learned potential found from those forms and 32 or more distortions. That search had two rounds, whose starts and forms are counted together, repeats included. The second had more and other distortions, and handed up to twice as many forms to r²SCAN. In the end, in the model of the images, one Gaussian and its dipole were replaced, unless that gave a lower energy, by three Gaussian charges of either sign, at the defect's centre and 4 Å above and below it, which add up to its own and are fitted to the far atoms' potential. The forms were then ranked again. HSE06 relaxed the lowest of them and further starts, with the charge +2, +1, 0, −1 or −2. Each charge's lowest state was then solved again, in every functional, with a free spin and a search for lower electronic states. A charge counts only if it stays at the defect. Its periodic images are removed by this study's own solution of Komsa and Pasquarello's model, with a Gaussian charge and a fitted dipole between layers of calculated permittivity, lined up at the far atoms. As a check, HSE06 relaxed each state again in a cell of twice the area, without that search. A layer's band edges are calculated apart, in the same functional on a k-mesh, and lined up by the potential at its inner atoms. They are the bulk material's, and lack a thin layer's confinement, though a monolayer's are those of the lone sheet. A crystal's have r²SCAN's shift from spin–orbit coupling, which nothing else has, and a glass's lie in the tails of its bands. No energy has vibrations or temperature.", "known_errors": "Against 10 measured levels of dangling bonds at Si and SiC under SiO₂, HSE06 was 0.58 eV off on average (28% of the gap). That failed our check, as it did no better between like cases than predicting no change. On Si its +1/0 levels were on average 0.31 eV too low (28%), and its 0/−1 levels 0.13 eV too high (12%). On SiC those of a C adatom over a second-layer C, which may not be the measured centre, were 2.01 eV too high (62%). Against 46 measured levels of main-group defects in bulk crystals, placed in the middle of such stacks' channels, HSE06 gave a value for 43, and was 0.13 eV off on average (7% of the gap). That missed our marks, but beat predicting no change between like cases. Against 24 measured levels of transition metals placed likewise, HSE06 was 0.18 eV off on average (13% of the gap). That passed our check. Against 9 measured levels in insulators, which are less surely assigned, HSE06 gave a value for 7, and was 0.54 eV off on average (8% of the insulator's calculated gap), mostly too low. That missed our marks, but beat predicting no change between like cases. Against 36 measured valence offsets at insulators, HSE06 was 0.73 eV off on average (36% of their size), mostly too low. That missed our marks, but beat predicting no change between like cases. HSE06's isotropic hyperfine couplings were a median of 22% from 9 measured ones. That missed our marks, but beat predicting no change between like cases. A 4×4 k-mesh moved r²SCAN's formation energies of seven defects by up to 0.03 eV (about 1%) in a stack on Si that is 12 Å wide, and a Si vacancy's by 0.18 eV (about 5%) in one of 11 Å. The search for forms had one round unless the method says two, and it can miss a lower one, above all in a glass. After one round, a harder search put some charge over 0.1 eV lower in r²SCAN in 18 of 70 random defects, by 0.55 eV on average (19% of those formation energies) and up to 1.3. After two, a third round did so in 8 of 50 others, by 0.47 eV on average (23% of those formation energies) and up to 1.0. A state with fewer than two unpaired electrons had our DFT code's light search for lower electronic states, and its standard one lowered none of 180 such states. In 139 defects, VASP's r²SCAN levels on the same structures differed by 0.02 eV on average (0.8% of the first layer's HSE06 gap).", "notes": ["In r²SCAN charge +1 lies 0.81 eV lower, by its relaxation alone, once the defect has moved to a site nearby, which isn't counted here.", "In r²SCAN charge −1 lies 1.72 eV lower, by its relaxation alone, once the defect has moved to a site nearby, which isn't counted here.", "In r²SCAN charge −2 lies 1.54 eV lower, by its relaxation alone, once the defect has moved to a site nearby, which isn't counted here.", "In HSE06 these atoms have left their sites in the clean stack, by up to 2.1 Å: in charge +2, +1 and 0, Si113. The energies and levels of such a charge include that rearrangement.", "A cell of twice the area moves HSE06's energy of charge −2 by -0.26 eV, so the values aren't converged to better than that.", "In a cell of twice the area, charge −2 relaxed to other bonds, which is part of its change there.", "At a level outside the gap of Si, one of the two charges would in time give its carrier to those bands. It stays at the defect here, since this thin cell's gap is wider or its own atoms hold it."], "conventions": "Edges, levels and orbitals count from each functional's own valence edge of Si, where that layer comes nearest to the defect. A formation energy has the Fermi level there, and exchanges atoms with Si. A solid element has its r²SCAN structure, a dense k-mesh, and no spin unless it's Cr, Mn, Fe, Co or Ni. Atoms keep their numbers in the clean stack. The near atoms' places count from the defect's centre, with z across the layers. Each is at its periodic image nearest that, so a bond may cross the cell's edge. An IAO charge is an atom's charge in our DFT code's intrinsic atomic orbitals. A distortion includes any shift of whole layers against each other, which so small a cell can exaggerate.", "the_site_in_the_clean_stack_in_HSE06": {"atoms": [{"atom": "Si104", "bonds_angstrom": ["Si 2.345", "Si 2.396", "Si 2.411", "Si 2.416"], "bond_angles_degrees": [92.9, 105.3, 108.1, 113.5, 115.1, 118.6], "iao_charge": -0.08}], "distances_between_its_neighbours_angstrom": [3.44, 3.78, 3.85, 4.04, 4.06, 4.14]}, "band_edges_eV": {"HSE06": {"Si": {"valence": 0.0, "conduction": 1.13}, "amorphous Si₂N₂O": {"valence": -1.5, "conduction": 3.51}}, "HISS": {"Si": {"valence": 0.0, "conduction": 1.41}, "amorphous Si₂N₂O": {"valence": -1.79, "conduction": 4.09}}, "TASK": {"Si": {"valence": 0.0, "conduction": 1.0}, "amorphous Si₂N₂O": {"valence": -1.39, "conduction": 3.91}}, "r²SCAN": {"Si": {"valence": 0.0, "conduction": 0.76}, "amorphous Si₂N₂O": {"valence": -1.13, "conduction": 2.94}}, "G₀W₀ from HSE06, in the bulk crystal, on HSE06's scale, with no like correction to the defect's levels": {"known_error": "G₀W₀'s edges aren't shown to be better than the hybrids'. It has no vertex terms or vibrations, its gap of Si is 1.41 eV, or 26% over the 1.12 measured at room temperature, and a start from r²SCAN made seven crystals' gaps 6 to 15% narrower.", "Si": {"valence": -0.55, "conduction": 0.86}}}, "lowest held charges as the Fermi level rises through the gap of Si": {"HSE06": ["+1", "0"], "HISS": ["+2", "+1", "0"], "TASK": ["+1", "0"], "r²SCAN": ["+1", "0"]}, "charge_transition_levels": [{"charges": "+2/+1", "eV": {"HSE06": -0.1, "HISS": 0.01, "TASK": -0.4, "r²SCAN": -0.33}, "against Si": {"under the valence edge": ["HSE06", "TASK", "r²SCAN"], "in the gap": ["HISS"]}, "in_HSE06": {"both_charges_can_be_the_lowest": true, "mass_weighted_distortion_angstrom_root_u": 2.4, "from the edges of Si, eV": {"over_valence": -0.1, "under_conduction": 1.22}, "from the edges of amorphous Si₂N₂O, eV": {"over_valence": 1.4, "under_conduction": 3.61}, "at the fixed atoms of charge +2": {"vertical_level_eV": 0.16, "relaxation_energy_eV": 0.26}, "at the fixed atoms of charge +1": {"vertical_level_eV": -0.4, "relaxation_energy_eV": 0.3}, "eV in a cell of twice the area": -0.14}}, {"charges": "+1/0", "eV": {"HSE06": 0.47, "HISS": 0.83, "TASK": 0.21, "r²SCAN": 0.21}, "against Si": {"in the gap": ["HSE06", "HISS", "TASK", "r²SCAN"]}, "in_HSE06": {"both_charges_can_be_the_lowest": true, "mass_weighted_distortion_angstrom_root_u": 10.1, "note": "The two charges differ in their bonds, so the distortion and any relaxation energy include that rebonding, which may have a barrier.", "from the edges of Si, eV": {"over_valence": 0.47, "under_conduction": 0.66}, "from the edges of amorphous Si₂N₂O, eV": {"over_valence": 1.97, "under_conduction": 3.04}, "at the fixed atoms of charge +1": {"vertical_level_eV": 0.88, "relaxation_energy_eV": 0.41}, "at the fixed atoms of charge 0": {"vertical_level_eV": 0.13, "relaxation_energy_eV": 0.34}, "eV in a cell of twice the area": 0.36}}, {"charges": "0/−1", "eV": {"HSE06": 1.64, "HISS": 1.73, "TASK": 1.45, "r²SCAN": 1.24}, "against Si": {"over the conduction edge": ["HSE06", "HISS", "TASK", "r²SCAN"]}, "in_HSE06": {"both_charges_can_be_the_lowest": false, "mass_weighted_distortion_angstrom_root_u": 17.5, "note": "The two charges differ in their bonds, so the distortion and any relaxation energy include that rebonding, which may have a barrier.", "from the edges of Si, eV": {"over_valence": 1.64, "under_conduction": -0.51}, "from the edges of amorphous Si₂N₂O, eV": {"over_valence": 3.13, "under_conduction": 1.88}, "at the fixed atoms of charge −1": {"vertical_level_eV": 0.61, "relaxation_energy_eV": 1.02}, "eV in a cell of twice the area": 1.78}}, {"charges": "0/−2", "eV": {"HSE06": 1.42, "HISS": 1.66, "TASK": 1.22, "r²SCAN": 1.11}, "against Si": {"over the conduction edge": ["HSE06", "HISS", "TASK", "r²SCAN"]}, "in_HSE06": {"both_charges_can_be_the_lowest": true, "mass_weighted_distortion_angstrom_root_u": 18.0, "note": "The two charges differ in their bonds, so the distortion and any relaxation energy include that rebonding, which may have a barrier.", "from the edges of Si, eV": {"over_valence": 1.42, "under_conduction": -0.29}, "from the edges of amorphous Si₂N₂O, eV": {"over_valence": 2.91, "under_conduction": 2.1}, "eV in a cell of twice the area": 1.34}}, {"charges": "−1/−2", "eV": {"HSE06": 1.2, "HISS": 1.6, "TASK": 0.99, "r²SCAN": 0.98}, "against Si": {"over the conduction edge": ["HSE06", "HISS", "r²SCAN"], "in the gap": ["TASK"]}, "in_HSE06": {"both_charges_can_be_the_lowest": false, "mass_weighted_distortion_angstrom_root_u": 5.2, "note": "The two charges differ in their bonds, so the distortion and any relaxation energy include that rebonding, which may have a barrier.", "from the edges of Si, eV": {"over_valence": 1.2, "under_conduction": -0.07}, "from the edges of amorphous Si₂N₂O, eV": {"over_valence": 2.69, "under_conduction": 2.32}, "at the fixed atoms of charge −2": {"vertical_level_eV": 0.87, "relaxation_energy_eV": 0.33}, "eV in a cell of twice the area": 0.91}}], "U = E(q+1) + E(q−1) − 2E(q), in eV, by q": {"+1": {"HSE06": 0.57, "HISS": 0.83, "TASK": 0.61, "r²SCAN": 0.54}, "0": {"HSE06": 1.17, "HISS": 0.89, "TASK": 1.24, "r²SCAN": 1.03}, "−1": {"HSE06": -0.44, "HISS": -0.13, "TASK": -0.46, "r²SCAN": -0.26}}, "charge_states": [{"charge": "+2", "formation_energy_eV": {"HSE06": 2.6, "HISS": 2.66, "r²SCAN": 3.11}, "in_HSE06": {"net_spin_moment_mu_B": 0, "atoms": [{"atom": "Si94", "bonds_angstrom": {"Si84": 2.334, "Si102": 2.392, "Si82": 2.4, "Si113": 2.507}, "bond_angles_degrees": [76.7, 102.0, 102.8, 112.4, 121.4, 133.0], "iao_charge": -0.06, "iao_charge_in_the_clean_stack": -0.01}, {"atom": "Si113", "bonds_angstrom": {"N159": 1.796, "Si112": 2.47, "Si111": 2.497, "Si94": 2.507}, "bond_angles_degrees": [85.5, 92.4, 94.7, 110.8, 126.0, 152.8], "iao_charge": 0.36, "iao_charge_in_the_clean_stack": -0.08}, {"atom": "Si112", "bonds_angstrom": {"N128": 1.751, "N134": 1.802, "Si103": 2.394, "Si113": 2.47}, "bond_angles_degrees": [87.2, 101.4, 105.0, 112.2, 112.8, 136.8], "iao_charge": 0.79, "iao_charge_in_the_clean_stack": 0.84}, {"atom": "Si97", "bonds_angstrom": {"Si85": 2.34, "Si105": 2.346, "Si87": 2.357}, "bond_angles_degrees": [116.3, 118.0, 120.5], "iao_charge": 0.19, "iao_charge_in_the_clean_stack": 0.01}, {"atom": "Si108", "bonds_angstrom": {"Si117": 2.329, "Si96": 2.376, "Si99": 2.415, "Si213": 2.51}, "bond_angles_degrees": [89.5, 100.3, 104.8, 110.1, 111.3, 137.2], "iao_charge": -0.15, "iao_charge_in_the_clean_stack": -0.1}, {"atom": "Si213", "bonds_angstrom": {"N123": 1.719, "N159": 1.745, "N165": 1.823, "Si108": 2.51}, "bond_angles_degrees": [100.2, 100.7, 110.4, 112.1, 114.0, 117.4], "iao_charge": 1.19, "iao_charge_in_the_clean_stack": 1.15}, {"atom": "N159", "bonds_angstrom": {"Si213": 1.745, "Si199": 1.747, "Si113": 1.796}, "bond_angles_degrees": [110.1, 118.5, 130.1], "iao_charge": -1.04, "iao_charge_in_the_clean_stack": -1.09}, {"atom": "Si188", "bonds_angstrom": {"O221": 1.633, "N121": 1.701, "N122": 1.703, "N169": 1.859}, "bond_angles_degrees": [88.4, 100.1, 109.3, 110.3, 116.6, 126.1], "iao_charge": 1.58, "iao_charge_in_the_clean_stack": 1.58}], "distances_across_the_defect_angstrom": {"Si113–Si112": 2.47, "Si94–Si113": 2.51, "Si94–Si112": 3.59, "Si94–Si97": 4.27, "Si113–Si97": 4.53, "Si112–Si97": 4.75}, "new_bonds_angstrom": {"Si94–Si113": 2.51, "Si108–Si213": 2.51, "Si112–Si113": 2.47, "Si113–N159": 1.8, "N169–Si188": 1.86}, "broken_bonds_angstrom": {"Si108–Si113": 3.63, "Si113–Si213": 3.04, "N159–Si188": 3.85}, "largest_move_of_a_host_atom_angstrom": {"within 5 Å": 1.64, "beyond": 0.95}, "localised_orbitals": [{"eV": 0.19, "spin": "both", "filling": 0.0, "share_on_the_near_atoms": 0.62, "largest_shares": {"Si97": 0.39}}, {"eV": 1.3, "spin": "both", "filling": 0.0, "share_on_the_near_atoms": 0.48, "largest_shares": {"Si113": 0.11, "Si94": 0.09, "Si82": 0.04, "Si111": 0.04}}], "included_correction_for_periodic_images_eV": 0.42, "near_atoms_angstrom": {"Si113": [0.44, -1.05, 1.09], "Si94": [0.11, -1.64, -1.32], "Si112": [-1.96, -0.56, 1.41], "N159": [0.99, 0.04, 2.41], "Si97": [0.0, 2.63, -1.51], "N128": [-1.9, 0.69, 2.63], "Si199": [-0.35, 0.44, 3.45], "Si213": [2.58, 0.75, 2.29], "Si82": [-1.8, -1.58, -2.78], "N134": [-2.11, -2.21, 2.13], "Si108": [3.72, 0.17, 0.13], "Si102": [-0.18, -3.73, -0.21], "Si84": [1.9, -1.67, -2.83], "Si103": [-3.82, 0.02, 0.02], "Si111": [1.52, -3.3, 1.28], "Si87": [2.02, 2.2, -2.66], "Si85": [-1.97, 2.19, -2.7], "N123": [2.46, 2.46, 2.15], "Si105": [0.03, 4.21, 0.22], "Si96": [3.72, -1.64, -1.41], "Si99": [3.95, 2.15, -1.24], "N165": [3.66, 0.63, 3.76], "O221": [3.12, -2.08, 4.11], "Si117": [5.68, -0.27, 1.31], "Si188": [2.23, -1.94, 5.48], "N122": [2.15, -0.3, 5.92], "N121": [1.01, -3.1, 5.72], "N169": [3.3, -2.88, 6.67]}}, "change of HSE06's formation energy in a cell of twice the area, eV": 0.03, "higher_forms_without_the_electronic_search": {"HSE06": [{"eV_higher": 0.28, "net_spin_moment_mu_B": 0, "new_bonds_angstrom": {"Si94–Si113": 2.51, "Si108–Si213": 2.61, "Si113–N159": 1.82, "N169–Si188": 1.85}, "broken_bonds_angstrom": {"Si113–Si213": 2.65, "N159–Si188": 3.83}}], "r²SCAN": [{"eV_higher": 0.2, "net_spin_moment_mu_B": 0, "new_bonds_angstrom": {"Si94–Si113": 2.51, "Si108–Si213": 2.58, "Si113–N159": 1.82, "N169–Si188": 1.86}, "broken_bonds_angstrom": {"Si113–Si213": 2.65, "N159–Si188": 3.81}}, {"eV_higher": 0.54, "net_spin_moment_mu_B": 0}, {"eV_higher": 0.8, "net_spin_moment_mu_B": 0, "new_bonds_angstrom": {"Si113–N156": 2.03}}, {"eV_higher": 0.89, "net_spin_moment_mu_B": 0, "new_bonds_angstrom": {"Si94–Si113": 2.33, "Si112–Si113": 2.54}, "broken_bonds_angstrom": {"Si108–Si113": 3.33, "Si113–Si213": 3.36}}]}}, {"charge": "+1", "formation_energy_eV": {"HSE06": 2.5, "HISS": 2.67, "r²SCAN": 2.78}, "in_HSE06": {"net_spin_moment_mu_B": 1, "atoms": [{"atom": "Si94", "bonds_angstrom": {"Si84": 2.337, "Si102": 2.379, "Si82": 2.401, "Si113": 2.479}, "bond_angles_degrees": [77.5, 101.7, 102.3, 111.8, 121.4, 133.5], "iao_charge": -0.04, "iao_charge_in_the_clean_stack": -0.01}, {"atom": "Si113", "bonds_angstrom": {"N159": 1.803, "Si112": 2.47, "Si94": 2.479, "Si111": 2.496}, "bond_angles_degrees": [85.7, 92.4, 94.4, 110.2, 125.3, 154.1], "iao_charge": 0.36, "iao_charge_in_the_clean_stack": -0.08}, {"atom": "Si112", "bonds_angstrom": {"N128": 1.757, "N134": 1.806, "Si103": 2.394, "Si113": 2.47}, "bond_angles_degrees": [87.6, 101.7, 104.9, 111.4, 112.9, 136.7], "iao_charge": 0.78, "iao_charge_in_the_clean_stack": 0.84}, {"atom": "Si97", "bonds_angstrom": {"Si85": 2.355, "Si87": 2.373, "Si105": 2.39}, "bond_angles_degrees": [110.6, 111.3, 113.5], "iao_charge": -0.06, "iao_charge_in_the_clean_stack": 0.01}, {"atom": "Si108", "bonds_angstrom": {"Si117": 2.329, "Si96": 2.377, "Si99": 2.415, "Si213": 2.508}, "bond_angles_degrees": [89.7, 100.2, 104.7, 110.2, 112.0, 136.8], "iao_charge": -0.14, "iao_charge_in_the_clean_stack": -0.1}, {"atom": "Si213", "bonds_angstrom": {"N123": 1.717, "N159": 1.743, "N165": 1.833, "Si108": 2.508}, "bond_angles_degrees": [99.9, 101.1, 110.5, 112.6, 113.9, 116.8], "iao_charge": 1.18, "iao_charge_in_the_clean_stack": 1.15}, {"atom": "N159", "bonds_angstrom": {"Si199": 1.741, "Si213": 1.743, "Si113": 1.803}, "bond_angles_degrees": [110.4, 117.6, 130.4], "iao_charge": -1.05, "iao_charge_in_the_clean_stack": -1.09}, {"atom": "Si188", "bonds_angstrom": {"O221": 1.63, "N121": 1.701, "N122": 1.704, "N169": 1.861}, "bond_angles_degrees": [88.4, 100.0, 109.5, 110.1, 117.0, 125.7], "iao_charge": 1.58, "iao_charge_in_the_clean_stack": 1.58}], "distances_across_the_defect_angstrom": {"Si113–Si112": 2.47, "Si94–Si113": 2.48, "Si94–Si112": 3.57, "Si94–Si97": 3.91, "Si113–Si97": 4.11, "Si112–Si97": 4.38}, "new_bonds_angstrom": {"Si94–Si113": 2.48, "Si108–Si213": 2.51, "Si112–Si113": 2.47, "Si113–N159": 1.8, "N169–Si188": 1.86}, "broken_bonds_angstrom": {"Si108–Si113": 3.61, "Si113–Si213": 3.03, "N159–Si188": 3.85}, "largest_move_of_a_host_atom_angstrom": {"within 5 Å": 1.63, "beyond": 0.94}, "hirshfeld_spins": {"Si97": 0.52}, "hyperfine_couplings_MHz": [{"atom": "Si97", "isotope": "Si-29", "isotropic": -245.5, "principal_values": [-371.2, -182.8, -182.4]}, {"atom": "Si102", "isotope": "Si-29", "isotropic": -39.4, "principal_values": [-44.2, -39.7, -34.2]}, {"atom": "Si95", "isotope": "Si-29", "isotropic": -32.8, "principal_values": [-41.0, -29.4, -28.1]}, {"atom": "Si94", "isotope": "Si-29", "isotropic": -28.5, "principal_values": [-30.3, -28.1, -27.0]}], "localised_orbitals": [{"eV": -0.33, "spin": "up", "filling": 1.0, "share_on_the_near_atoms": 0.46, "largest_shares": {"Si97": 0.24, "Si105": 0.04, "Si102": 0.04}}, {"eV": 0.9, "spin": "down", "filling": 0.0, "share_on_the_near_atoms": 0.65, "largest_shares": {"Si97": 0.37}}, {"eV": 1.54, "spin": "up", "filling": 0.0, "share_on_the_near_atoms": 0.44, "largest_shares": {"Si113": 0.11, "Si94": 0.08, "Si82": 0.04, "Si111": 0.03}}], "included_correction_for_periodic_images_eV": 0.1, "near_atoms_angstrom": {"Si113": [0.45, -1.03, 1.06], "Si94": [0.11, -1.63, -1.32], "Si112": [-1.95, -0.56, 1.4], "N159": [0.99, 0.04, 2.41], "Si97": [0.0, 2.29, -1.31], "N128": [-1.9, 0.69, 2.63], "Si199": [-0.35, 0.44, 3.44], "Si213": [2.57, 0.76, 2.28], "Si82": [-1.8, -1.58, -2.78], "N134": [-2.1, -2.2, 2.13], "Si108": [3.72, 0.18, 0.12], "Si102": [-0.17, -3.72, -0.22], "Si84": [1.89, -1.67, -2.83], "Si103": [-3.82, 0.03, 0.02], "Si111": [1.51, -3.28, 1.28], "Si87": [1.96, 2.2, -2.63], "Si85": [-1.92, 2.19, -2.67], "N123": [2.45, 2.46, 2.14], "Si105": [0.02, 4.17, 0.16], "Si96": [3.72, -1.64, -1.41], "Si99": [3.93, 2.15, -1.26], "N165": [3.66, 0.63, 3.75], "O221": [3.12, -2.08, 4.11], "Si117": [5.68, -0.27, 1.3], "Si188": [2.23, -1.94, 5.47], "N122": [2.15, -0.3, 5.92], "N121": [1.01, -3.1, 5.72], "N169": [3.3, -2.88, 6.66]}}, "change of HSE06's formation energy in a cell of twice the area, eV": -0.01, "higher_forms_without_the_electronic_search": {"HSE06": [{"eV_higher": 0.22, "net_spin_moment_mu_B": 1, "new_bonds_angstrom": {"Si94–Si113": 2.59, "Si108–Si213": 2.51, "Si113–N134": 1.83, "Si113–N159": 1.83, "N169–Si188": 1.85}, "broken_bonds_angstrom": {"Si108–Si113": 4.0, "Si112–N134": 3.11, "Si113–Si213": 3.2, "N159–Si188": 3.78}}], "r²SCAN": [{"eV_higher": 0.16, "net_spin_moment_mu_B": 1, "new_bonds_angstrom": {"Si94–Si113": 2.61, "Si108–Si213": 2.51, "Si113–N134": 1.83, "Si113–N159": 1.84, "N169–Si188": 1.86}, "broken_bonds_angstrom": {"Si108–Si113": 3.99, "Si112–N134": 3.1, "Si113–Si213": 3.21, "N159–Si188": 3.75}}, {"eV_higher": 0.37, "net_spin_moment_mu_B": 1, "new_bonds_angstrom": {"Si94–Si113": 2.42, "Si108–N159": 1.8, "Si112–Si113": 2.63, "Si113–N159": 1.8, "N169–Si188": 1.86, "Si199–Si213": 2.53}, "broken_bonds_angstrom": {"Si108–Si113": 3.17, "Si113–Si213": 2.93, "N159–Si188": 4.8, "N159–Si199": 3.47}}, {"eV_higher": 0.47, "net_spin_moment_mu_B": 1}, {"eV_higher": 1.0, "net_spin_moment_mu_B": 1, "new_bonds_angstrom": {"Si113–N156": 2.02}}]}}, {"charge": "0", "formation_energy_eV": {"HSE06": 2.97, "HISS": 3.5, "r²SCAN": 2.99}, "in_HSE06": {"net_spin_moment_mu_B": 0, "atoms": [{"atom": "Si94", "bonds_angstrom": {"Si102": 2.344, "Si84": 2.346, "Si82": 2.379, "Si113": 2.582}, "bond_angles_degrees": [76.6, 101.1, 104.7, 107.1, 126.6, 130.2], "iao_charge": -0.15, "iao_charge_in_the_clean_stack": -0.01}, {"atom": "Si113", "bonds_angstrom": {"N134": 1.859, "N159": 1.884, "Si112": 2.41, "Si111": 2.554, "Si94": 2.582}, "iao_charge": 0.69, "iao_charge_in_the_clean_stack": -0.08}, {"atom": "Si112", "bonds_angstrom": {"N128": 1.774, "Si113": 2.41, "Si103": 2.41}, "bond_angles_degrees": [98.4, 103.7, 127.9], "iao_charge": 0.39, "iao_charge_in_the_clean_stack": 0.84}, {"atom": "Si97", "bonds_angstrom": {"Si85": 2.375, "Si105": 2.395, "Si87": 2.535}, "bond_angles_degrees": [98.0, 99.7, 110.1], "iao_charge": -0.1, "iao_charge_in_the_clean_stack": 0.01}, {"atom": "Si108", "bonds_angstrom": {"Si117": 2.332, "Si96": 2.372, "Si99": 2.409, "Si213": 2.516}, "bond_angles_degrees": [92.5, 101.1, 104.6, 109.8, 112.0, 134.7], "iao_charge": -0.13, "iao_charge_in_the_clean_stack": -0.1}, {"atom": "N134", "bonds_angstrom": {"Si215": 1.699, "Si110": 1.776, "Si113": 1.859}, "bond_angles_degrees": [115.6, 119.5, 124.4], "iao_charge": -1.06, "iao_charge_in_the_clean_stack": -1.06}, {"atom": "Si213", "bonds_angstrom": {"N123": 1.734, "N159": 1.756, "N165": 1.874, "Si108": 2.516}, "bond_angles_degrees": [97.0, 100.7, 111.2, 111.4, 116.5, 117.0], "iao_charge": 1.16, "iao_charge_in_the_clean_stack": 1.15}, {"atom": "N159", "bonds_angstrom": {"Si199": 1.726, "Si213": 1.756, "Si113": 1.884}, "bond_angles_degrees": [104.0, 126.1, 126.1], "iao_charge": -1.05, "iao_charge_in_the_clean_stack": -1.09}], "distances_across_the_defect_angstrom": {"Si113–Si112": 2.41, "Si94–Si113": 2.58, "Si112–Si97": 2.69, "Si94–Si112": 3.42, "Si94–Si97": 3.74, "Si113–Si97": 3.97}, "new_bonds_angstrom": {"Si94–Si113": 2.58, "Si108–Si213": 2.52, "Si112–Si113": 2.41, "Si113–N134": 1.86, "Si113–N159": 1.88, "N169–Si188": 1.86}, "broken_bonds_angstrom": {"Si108–Si113": 4.06, "Si112–N134": 3.03, "Si113–Si213": 3.25, "N159–Si188": 3.75}, "largest_move_of_a_host_atom_angstrom": {"within 5 Å": 2.05, "beyond": 0.97}, "localised_orbitals": [{"eV": 0.22, "spin": "both", "filling": 1.0, "share_on_the_near_atoms": 0.69, "largest_shares": {"Si94": 0.18, "Si112": 0.11, "Si113": 0.08, "Si111": 0.08}}], "included_correction_for_periodic_images_eV": -0.08, "near_atoms_angstrom": {"Si113": [0.08, -1.27, 1.26], "Si112": [-1.57, 0.44, 0.84], "Si94": [0.0, -1.74, -1.28], "Si97": [-0.32, 1.98, -0.98], "N159": [0.91, -0.1, 2.48], "N128": [-1.85, 0.95, 2.52], "N134": [-1.23, -2.31, 2.08], "Si213": [2.49, 0.64, 2.28], "Si199": [-0.39, 0.52, 3.43], "Si87": [1.74, 2.06, -2.45], "Si108": [3.72, 0.12, 0.15], "Si82": [-1.82, -1.65, -2.8], "Si84": [1.83, -1.74, -2.75], "Si103": [-3.79, 0.17, -0.05], "Si111": [1.61, -3.31, 1.26], "Si102": [0.01, -3.88, -0.33], "Si85": [-2.01, 2.17, -2.64], "N123": [2.36, 2.37, 2.16], "Si105": [-0.03, 4.08, 0.14], "Si110": [-1.77, -3.73, 1.15], "Si96": [3.7, -1.69, -1.39], "Si99": [3.82, 2.09, -1.24], "Si215": [-1.77, -2.1, 3.67], "N165": [3.65, 0.6, 3.75], "Si117": [5.72, -0.26, 1.27]}}, "change of HSE06's formation energy in a cell of twice the area, eV": -0.11, "higher_forms_without_the_electronic_search": {"r²SCAN": [{"eV_higher": 0.06, "net_spin_moment_mu_B": 0, "new_bonds_angstrom": {"Si94–Si113": 2.45, "Si108–Si213": 2.5, "Si112–Si113": 2.44, "Si113–N159": 1.83, "N169–Si188": 1.87}, "broken_bonds_angstrom": {"Si108–Si113": 3.56, "Si113–Si213": 3.02, "N159–Si188": 3.83}}, {"eV_higher": 0.51, "net_spin_moment_mu_B": 0, "new_bonds_angstrom": {"Si94–Si113": 2.63}}, {"eV_higher": 1.2, "net_spin_moment_mu_B": 0, "new_bonds_angstrom": {"Si113–N156": 2.01}}]}}, {"charge": "−1", "formation_energy_eV": {"HSE06": 4.61, "HISS": 5.22, "r²SCAN": 4.23}, "in_HSE06": {"net_spin_moment_mu_B": 1, "atoms": [{"atom": "Si94", "bonds_angstrom": {"Si102": 2.363, "Si84": 2.397, "Si82": 2.469, "Si113": 2.58}, "bond_angles_degrees": [88.9, 95.0, 95.1, 99.4, 105.8, 164.7], "iao_charge": 0.01, "iao_charge_in_the_clean_stack": -0.01}, {"atom": "Si113", "bonds_angstrom": {"Si108": 2.341, "Si213": 2.413, "Si111": 2.507, "Si94": 2.58}, "bond_angles_degrees": [83.1, 92.6, 105.2, 114.7, 117.2, 144.6], "iao_charge": -0.05, "iao_charge_in_the_clean_stack": -0.08}, {"atom": "Si112", "bonds_angstrom": {"N128": 1.749, "N134": 1.798, "Si103": 2.362}, "bond_angles_degrees": [105.1, 113.1, 119.1], "iao_charge": 0.73, "iao_charge_in_the_clean_stack": 0.84}, {"atom": "Si97", "bonds_angstrom": {"Si85": 2.368, "Si87": 2.414, "Si105": 2.45}, "bond_angles_degrees": [101.3, 103.4, 103.5], "iao_charge": -0.29, "iao_charge_in_the_clean_stack": 0.01}], "distances_across_the_defect_angstrom": {"Si94–Si113": 2.58, "Si94–Si97": 3.45, "Si94–Si112": 3.56, "Si113–Si97": 3.92, "Si112–Si97": 4.02, "Si113–Si112": 4.06}, "new_bonds_angstrom": {"Si94–Si113": 2.58}, "largest_move_of_a_host_atom_angstrom": {"within 5 Å": 0.59, "beyond": 0.25}, "hirshfeld_spins": {"Si112": 0.43, "Si103": 0.09}, "hyperfine_couplings_MHz": [{"atom": "Si112", "isotope": "Si-29", "isotropic": -516.3, "principal_values": [-616.6, -467.9, -464.5]}, {"atom": "Si103", "isotope": "Si-29", "isotropic": -84.9, "principal_values": [-105.9, -75.9, -73.0]}, {"atom": "Si97", "isotope": "Si-29", "isotropic": -51.8, "principal_values": [-57.4, -49.5, -48.4]}, {"atom": "Si117", "isotope": "Si-29", "isotropic": -35.9, "principal_values": [-46.0, -31.2, -30.5]}], "localised_orbitals": [{"eV": 0.38, "spin": "up", "filling": 1.0, "share_on_the_near_atoms": 0.64, "largest_shares": {"Si97": 0.23, "Si112": 0.08, "Si113": 0.07, "Si94": 0.05}}, {"eV": 0.49, "spin": "down", "filling": 1.0, "share_on_the_near_atoms": 0.63, "largest_shares": {"Si97": 0.34, "Si105": 0.06, "Si113": 0.05}}, {"eV": 0.69, "spin": "up", "filling": 1.0, "share_on_the_near_atoms": 0.73, "largest_shares": {"Si112": 0.24, "Si97": 0.13, "Si103": 0.07, "N134": 0.05}}, {"eV": 1.67, "spin": "down", "filling": 0.0, "share_on_the_near_atoms": 0.48, "largest_shares": {"Si94": 0.12, "Si113": 0.1, "Si82": 0.06, "Si112": 0.04}}, {"eV": 1.72, "spin": "up", "filling": 0.0, "share_on_the_near_atoms": 0.5, "largest_shares": {"Si94": 0.13, "Si113": 0.12, "Si82": 0.07, "Si213": 0.04}}], "included_correction_for_periodic_images_eV": 0.06, "near_atoms_angstrom": {"Si94": [0.25, -1.47, -1.13], "Si113": [1.9, -0.88, 0.76], "Si97": [-0.01, 1.97, -1.13], "Si112": [-2.1, -0.42, 1.34], "N128": [-1.88, 0.71, 2.66], "Si82": [-1.65, -1.51, -2.7], "N134": [-1.95, -2.04, 2.09], "Si213": [2.27, 0.54, 2.68], "Si102": [0.0, -3.62, -0.17], "N159": [1.02, -0.3, 3.62], "Si84": [1.93, -1.7, -2.82], "Si199": [-0.51, 0.4, 3.76], "Si108": [3.81, -0.08, -0.33], "Si85": [-1.83, 2.2, -2.63], "Si87": [1.87, 2.19, -2.63], "Si103": [-3.98, 0.07, 0.01], "Si111": [1.88, -3.35, 1.15], "Si105": [-0.01, 4.09, 0.1]}}, "change of HSE06's formation energy in a cell of twice the area, eV": 0.03, "higher_forms_without_the_electronic_search": {"r²SCAN": [{"eV_higher": 1.0, "net_spin_moment_mu_B": 1, "new_bonds_angstrom": {"Si113–N156": 2.03}}]}}, {"charge": "−2", "formation_energy_eV": {"HSE06": 5.81, "HISS": 6.82, "r²SCAN": 5.21}, "in_HSE06": {"net_spin_moment_mu_B": 0, "atoms": [{"atom": "Si94", "bonds_angstrom": {"Si102": 2.486, "Si82": 2.544, "Si113": 2.56, "Si112": 2.599}, "bond_angles_degrees": [85.9, 90.6, 96.3, 98.0, 99.8, 162.1], "iao_charge": 0.05, "iao_charge_in_the_clean_stack": -0.01}, {"atom": "Si113", "bonds_angstrom": {"Si108": 2.338, "Si213": 2.351, "Si111": 2.498, "Si94": 2.56}, "bond_angles_degrees": [88.5, 93.9, 114.0, 114.1, 118.7, 129.3], "iao_charge": -0.13, "iao_charge_in_the_clean_stack": -0.08}, {"atom": "Si112", "bonds_angstrom": {"N128": 1.799, "N134": 1.813, "Si103": 2.382, "Si94": 2.599}, "bond_angles_degrees": [99.6, 102.2, 106.4, 107.4, 115.8, 125.8], "iao_charge": 0.73, "iao_charge_in_the_clean_stack": 0.84}, {"atom": "Si97", "bonds_angstrom": {"Si85": 2.369, "Si87": 2.411, "Si105": 2.482}, "bond_angles_degrees": [103.0, 103.1, 103.8], "iao_charge": -0.23, "iao_charge_in_the_clean_stack": 0.01}, {"atom": "Si84", "bonds_angstrom": {"Si96": 2.327, "Si77": 2.359, "Si75": 2.385}, "bond_angles_degrees": [93.7, 103.5, 106.3], "iao_charge": -0.17, "iao_charge_in_the_clean_stack": -0.01}], "distances_across_the_defect_angstrom": {"Si94–Si113": 2.56, "Si94–Si112": 2.6, "Si94–Si97": 3.06, "Si113–Si112": 3.89, "Si112–Si97": 3.91, "Si113–Si97": 3.97}, "new_bonds_angstrom": {"Si94–Si112": 2.6, "Si94–Si113": 2.56}, "broken_bonds_angstrom": {"Si84–Si94": 2.81}, "largest_move_of_a_host_atom_angstrom": {"within 5 Å": 1.18, "beyond": 0.32}, "localised_orbitals": [{"eV": 0.7, "spin": "both", "filling": 1.0, "share_on_the_near_atoms": 0.61, "largest_shares": {"Si97": 0.25, "Si102": 0.11, "Si94": 0.06, "Si113": 0.05}}, {"eV": 0.92, "spin": "both", "filling": 1.0, "share_on_the_near_atoms": 0.61, "largest_shares": {"Si84": 0.17, "Si112": 0.1, "Si113": 0.08, "Si94": 0.07}}], "included_correction_for_periodic_images_eV": 0.25, "near_atoms_angstrom": {"Si94": [-0.16, -1.04, -0.64], "Si113": [1.94, -0.85, 0.82], "Si97": [-0.03, 1.96, -1.18], "Si112": [-1.93, -0.5, 1.18], "N128": [-1.73, 0.69, 2.52], "Si82": [-1.69, -1.47, -2.63], "Si102": [-0.03, -3.48, -0.18], "N134": [-1.94, -2.08, 2.07], "Si84": [1.71, -1.63, -2.66], "Si213": [2.32, 0.53, 2.69], "Si199": [-0.46, 0.37, 3.71], "N159": [1.07, -0.31, 3.64], "Si108": [3.83, -0.09, -0.32], "Si87": [1.87, 2.18, -2.65], "Si85": [-1.87, 2.21, -2.65], "Si103": [-3.93, 0.05, 0.03], "Si111": [1.86, -3.32, 1.15], "Si105": [0.0, 4.1, 0.09], "Si77": [1.94, 0.25, -4.06], "Si96": [3.84, -1.89, -1.75], "Si75": [1.92, -3.55, -4.06]}}, "change of HSE06's formation energy in a cell of twice the area, eV": -0.26}], "charges_tried_and_not_held": {"r²SCAN": {"+4": "a hole lay in the stack's own filled states, wholly or in part", "+3": "a hole lay in the stack's own filled states, wholly or in part", "−3": "an electron lay in the stack's own empty states, wholly or in part", "−4": "an electron lay in the stack's own empty states, wholly or in part"}}, "agreement_of_the_functionals": {"formation_energies_of_one_sign": "5 of 5"}, "run_times": ["r²SCAN relaxation in our DFT code, 66 runs (243 to 244 atoms): 43 to 1,654 s each on 16 vCPUs (AMD EPYC, AMD EPYC 9755, Intel Xeon, Intel Xeon 6975P-C).", "search of the defect's forms with the learned potential PET-MAD, 2 runs (243 atoms): 410 to 453 s each on 16 vCPUs (AMD EPYC).", "r²SCAN single point with a search for lower states in our DFT code, 9 runs (243 to 244 atoms): 87 to 509 s each on 16 vCPUs (AMD EPYC, AMD EPYC 9755, Intel Xeon, Intel Xeon 6975P-C).", "r²SCAN rough single points on the proposed forms in our DFT code, 5 runs (243 atoms): 41 to 207 s each on 16 vCPUs (AMD EPYC, Intel Xeon).", "relaxations with a learned potential, and not DFT, 10 runs (243 atoms): 5 to 15 s each on one shared H100.", "HSE06 relaxation in our DFT code, 9 runs (243 to 244 atoms): 251 to 764 s each on 16 vCPUs (AMD EPYC, Intel Xeon).", "HSE06 single point with a search for lower states in our DFT code, 12 runs (243 to 244 atoms): 364 to 1,256 s each on 32 vCPUs (AMD EPYC, Intel Xeon).", "HISS single point with a search for lower states in our DFT code, 6 runs (243 to 244 atoms): 365 to 628 s each on 32 vCPUs (AMD EPYC, Intel Xeon).", "TASK single point with a search for lower states in our DFT code, 6 runs (243 to 244 atoms): 93 to 361 s each on 16 vCPUs (AMD EPYC, Intel Xeon, Intel Xeon 6975P-C).", "HSE06 relaxation in our DFT code (488 atoms): 35 s on one H200.", "HSE06 relaxation in our DFT code, 3 runs (487 atoms): 843 to 1,498 s each on 32 vCPUs (AMD EPYC).", "HSE06 relaxation in our DFT code, 2 runs (487 atoms): 60 to 63 s each on one H100."]}